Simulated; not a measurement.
{"formula": "K2MoOCl5", "space_group": "Pnma", "property": "dielectric response", "method": {"name": "r²SCAN+U+rVV10 (U = 2.7 eV on Mo) finite displacements for the vibrations and the Born charges, by forces and Berry phases, and HSE06 perturbation theory for the electronic permittivity, at 0 K, in its magnetic order", "program": "dft", "known_error": "In our tests of this method on magnetic insulators in which HSE06 gave a value, most of them with a U, the electronic permittivity was typically 5% from the measured one (12 crystals, whose mean errors reached 10%), and the static one typically 7% (15, many measured at room temperature, whose mean errors reached 21%), but no tested crystal had a moment on a 4d or 5d metal."}, "notes": ["Perturbation theory here doesn't take r²SCAN with spin, so the electronic permittivity is HSE06's, on the same structure.", "The indices and the reflectance, at normal incidence, hold well below the gap and above the vibrations, and the polarisability is by Clausius and Mossotti's relation. A single permittivity is a mean over directions, and the single index and the reflectance follow from the mean electronic permittivity. The principal indices are listed lowest first, and the birefringence is their spread.", "Tensors have x along a and y in the plane of a and b, and a Born tensor is that of the atom at its site's listed position, with a row for each direction of the field. An element's sites are numbered in the structure's order.", "The listed frequencies are harmonic, at Γ and transverse, with each degenerate set given once. Stability away from Γ wasn't calculated.", "The remaining notes are on the crystal's structure and ground state.", "r²SCAN+U+rVV10 can choose the wrong magnetic order, or give one to a crystal that really has none.", "A U can give moments to a compound with one d electron that really has none, as it does the metal SrVO₃, and VO₂, whose ions really pair."], "caution": "The crystal's structure or ground state is in some doubt; see the notes after the results.", "values": {"static_permittivity": 6.73, "electronic_permittivity": 2.96, "ionic_permittivity": 3.76, "refractive_index": 1.72, "principal_refractive_indices": [1.703, 1.714, 1.746], "birefringence": 0.043, "reflectance_below_the_gap": 0.07, "electronic_polarisability_Å3_per_formula_unit": 20.7, "static_permittivity_tensor": [[6.54, 0, 0], [0, 6.59, 0], [0, 0, 7.05]], "electronic_permittivity_tensor": [[2.9, 0, 0], [0, 3.05, 0], [0, 0, 2.94]], "born_charges_e": [{"site": "K", "mean": 1.2, "tensor": [[1.2, 0.04, 0.01], [0.03, 1.22, 0.06], [0.05, 0.06, 1.19]]}, {"site": "Mo", "mean": 3.77, "tensor": [[3.69, 0, 0.06], [0, 3.94, 0], [0.02, 0, 3.68]]}, {"site": "O", "mean": -1.14, "tensor": [[-1.45, 0, 0.61], [0, -0.79, 0], [0.57, 0, -1.18]]}, {"site": "Cl1", "mean": -1.22, "tensor": [[-1.47, 0, 0.4], [0, -0.96, 0], [0.45, 0, -1.23]]}, {"site": "Cl2", "mean": -0.94, "tensor": [[-0.99, 0, -0.51], [0, -0.61, 0], [-0.56, 0, -1.24]]}, {"site": "Cl3", "mean": -0.95, "tensor": [[-0.98, 0, -0.59], [0, -0.61, 0], [-0.44, 0, -1.25]]}, {"site": "Cl4", "mean": -0.97, "tensor": [[-0.6, -0.05, 0.01], [0.03, -1.71, 0.06], [0, 0.01, -0.58]]}], "infrared_active_frequencies_cm-1": [40, 50, 64, 65, 67, 69, 78, 87, 91, 93, 98, 105, 108, 110, 117, 120, 122, 130, 137, 138, 164, 172, 173, 178, 183, 186, 208, 217, 223, 228, 230, 280, 292, 313, 319, 324, 324, 337, 1007, 1016], "permittivity_that_each_adds": [0.0, 0.35, 0.01, 0.01, 0.29, 0.0, 0.25, 0.03, 0.5, 0.39, 0.08, 0.3, 0.27, 0.01, 0.0, 0.03, 0.04, 0.0, 0.0, 0.0, 0.0, 0.2, 0.08, 0.13, 0.13, 0.0, 0.06, 0.03, 0.01, 0.14, 0.0, 0.0, 0.0, 0.05, 0.07, 0.18, 0.04, 0.04, 0.02, 0.01], "other_optical_frequencies_cm-1": [35, 36, 44, 45, 46, 48, 53, 55, 57, 59, 59, 63, 71, 77, 77, 79, 82, 82, 83, 85, 90, 93, 96, 100, 103, 105, 106, 108, 115, 123, 125, 126, 130, 131, 132, 136, 137, 163, 166, 172, 173, 174, 178, 181, 182, 184, 195, 209, 217, 220, 227, 233, 242, 243, 275, 279, 314, 323, 324, 329, 330, 333, 333, 1004, 1011], "highest_polar_longitudinal_frequency_cm-1": 1021}, "structure": {"cell": {"a": 13.165, "b": 9.827, "c": 6.765}, "sites": [["K", "8d", 0.1431, 0.0018, 0.1751], ["Mo", "4c", 0.4052, 0.25, 0.1732], ["O", "4c", 0.5034, 0.25, 0.0186], ["Cl", "4c", 0.2486, 0.25, 0.4078], ["Cl", "4c", 0.2752, 0.25, 0.9227], ["Cl", "4c", 0.5003, 0.25, 0.479], ["Cl", "8d", 0.1071, 0.5058, 0.6937]], "relaxed_in": "r²SCAN+U+rVV10 (U = 2.7 eV on Mo)", "starting_structure": "a measured one from the Crystallography Open Database"}, "ground_state": {"method": "r²SCAN+U+rVV10", "program": "dft", "energy_above_hull_meV_per_atom": 0, "magnetic_order": "antiferromagnetic"}, "notes_on_the_results": {"notes": ["Of the 3.76 that the ions add to the mean permittivity, 0.50 comes from the vibration at 91 cm⁻¹ (kinetic energy 66% K and 30% Cl), 0.39 from that at 93 cm⁻¹ (76% K and 17% Cl) and 0.35 from that at 50 cm⁻¹ (61% Cl, 19% O and 16% K). The polar vibrations' mean frequency, weighted by what each adds and taken over inverse squares, is 91 cm⁻¹.", "The lowest optical vibration's kinetic energy is 61% Cl, 18% O and 16% K, and the highest one's 86% O and 14% Mo.", "The structure's symmetry forbids piezoelectricity.", "For comparison, the crystal was relaxed again and calculated wholly in PBEsol, with a U of 4.38 eV on Mo, without dispersion forces. Its volume there is 3.2% larger. Its gap on the k-mesh is then 2.75 eV. That gives a mean electronic permittivity of 3.08 and a static one of 8.26, with the lowest vibration at 28 cm⁻¹. That relaxation, and any run in PBEsol with phonons or Berry phases, count in this record's times, but not in its values.", "The remaining notes are on the crystal's structure and ground state.", "The gap in r²SCAN+U+rVV10 may be too narrow, but a U on Mo or W can also open a gap in a crystal that is really a metal."]}, "run_times": {"this_property": ["r²SCAN+U+rVV10 finite-difference Γ-point phonons with their ground state (36 atoms, 16 k-points, spin-polarised): 34 min on 16 vCPUs (Intel Xeon).", "r²SCAN+U+rVV10 single point with Berry-phase polarisation, 33 runs (36 atoms, 45 k-points, spin-polarised): 28 s to 2.5 min each on 16 vCPUs, summing to 43 min.", "HSE06 single point (36 atoms, 8 k-points, spin-polarised): 15 min on 16 vCPUs (Intel Xeon).", "HSE06 DFPT permittivity and Born charges with their ground state (36 atoms, 8 k-points, further k-points of its own for the field's response, spin-polarised): 20 min on 32 vCPUs (Intel Xeon).", "PBEsol+U single point, 2 runs (36 atoms, 12 k-points, spin-polarised): 75 to 81 s each on 4 vCPUs (Intel Xeon).", "PBEsol+U single point (36 atoms, 48 k-points, spin-polarised): 67 s on 16 vCPUs (Intel Xeon).", "PBEsol+U search for the lowest filling of the orbitals (36 atoms, 4 k-points, spin-polarised, light settings): 54 s on 4 vCPUs (Intel Xeon).", "PBEsol+U relaxation (36 atoms, 12 k-points, spin-polarised, 7 steps): 60 s on 16 vCPUs (Intel Xeon).", "PBEsol+U single point with band energies, 3 runs (36 atoms, 48 k-points, spin-polarised): from 61 s (bands at 41 k-points) to 4.1 min (bands at 57 k-points) on 16 vCPUs, summing to 6.5 min.", "PBEsol+U DFPT Γ-point phonons, permittivity and Born charges with their ground state (36 atoms, 16 k-points, further k-points of its own for the field's response, spin-polarised): 13 min on 16 vCPUs (Intel Xeon).", "Together these used 41 vCPU-hours."]}}